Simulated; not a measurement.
{"material": "amorphous Sc₀.₇Hf₀.₃O₁.₄₁N₀.₁₆ on GaN", "family": "amorphous insulators on GaN and silicon carbide", "design": {"channel": "GaN", "host": "Sc", "guest": "Hf", "share": 0.3, "nitrogen": 0.1}, "what": "one periodic stack of amorphous Sc₀.₇Hf₀.₃O₁.₄₁N₀.₁₆ and GaN(0001), with two interfaces", "formula": "Ga120Hf13Sc30H18N128O68", "method": "Quenched from the melt with the learned potential PET-MAD, and partly relaxed in r²SCAN with the channel's inner planes held. The barriers use this stack's line-up, HSE06 edges for the channel, and dielectric-dependent PBE0 edges for the vibrating glass. The channel is two mirrored halves, whose backs are capped with hydrogen and face each other across a gap.", "check_against_measurements": {"summary": "Barriers for holes were compared with 18 photoemission values from three groups, mostly of simple oxides on GaN. A change of insulator within one group's values was 0.63 eV off, against 1.03 eV for predicting no change, but among the metal oxides alone it was hardly better than predicting no change. Barriers for electrons failed the same check (1.6 eV off, no better than no change), and oxynitrides, the interface's own dipole and the other properties are unchecked.", "properties": {"barrier for holes": {"bar": "missed, with an error in a change of 0.63 eV, where 0.5 was allowed and predicting no change gives 1.03", "least_change_taken_as_resolved": "0.65 eV"}}, "failed": {"barrier for electrons": "an error in a change of 1.63 eV, against a bar of 0.50 and 1.60 for predicting no change"}}, "known_limit": "Against 12 measured cases on GaN and SiC, ten of this method's conduction edges were within about 0.8 eV, as often high as low. MgO's was about 3 eV too low, and that of an oxide of Al and Ti 1.5 eV too high. So a change in the barrier for electrons between insulators was no better than predicting none.", "caveats": ["By our own rule, a cell is partly crystallised if its cations' strongest Bragg peak is over half a perfect crystal's. Glassy ones have 0.15 to 0.4 of it, and some lie between.", "The hybrid's gaps of these glasses can miss those of real films by about 2 eV either way. Silica's is 9.9 eV against a measured 8.9 (Afanas'ev and Stesmans, 2000), and MgO's barriers on GaN are 2.3 eV for holes and 0.1 for electrons, against a measured 1.2 and 2.8 (Supardan and colleagues, 2019)."], "quench_ps": 13.8, "partly_crystallised": false, "strongest_bragg_peak_of_the_cations": 0.337, "barriers_ev": {"electrons": 1.923, "holes": -0.16}, "r2scan_gap_at_one_k_point_ev": 1.575, "largest_force_left_ev_angstrom": 0.078, "structure_from_learned_potential": {"lattice_angstrom": [[9.567, 5.524, 0.0], [-9.567, 5.524, 0.0], [0.0, 0.0, 46.501]], "sites_fractional": [["Ga", 0.0027, 0.5026, 0.602], ["Ga", 0.1704, 0.8332, 0.6043], ["Ga", 0.0005, 0.002, 0.6035], ["Ga", 0.1704, 0.3377, 0.6025], ["Ga", 0.3377, 0.673, 0.6031], ["Ga", 0.3355, 0.1686, 0.5959], ["Ga", 0.5084, 0.5045, 0.6045], ["Ga", 0.6695, 0.8383, 0.6033], ["Ga", 0.5047, 0.0022, 0.6044], ["Ga", 0.6708, 0.3395, 0.6058], ["Ga", 0.8375, 0.6689, 0.6029], ["Ga", 0.836, 0.1687, 0.6029], ["N", 0.1703, 0.6686, 0.589], ["N", 0.3366, 0.0014, 0.5902], ["N", 0.168, 0.1684, 0.5893], ["N", 0.3402, 0.5043, 0.5905], ["N", 0.5036, 0.8373, 0.5892], ["N", 0.5036, 0.3364, 0.5901], ["N", 0.6702, 0.6701, 0.59], ["N", 0.8363, 0.0036, 0.5888], ["N", 0.6684, 0.1716, 0.5907], ["N", 0.8339, 0.5019, 0.5891], ["N", 0.0059, 0.8374, 0.5901], ["N", 0.0032, 0.335, 0.5892], ["Ga", 0.1671, 0.6667, 0.5473], ["Ga", 0.3337, 0.9979, 0.547], ["Ga", 0.1648, 0.1665, 0.5466], ["Ga", 0.3347, 0.5012, 0.5479], ["Ga", 0.5007, 0.8337, 0.5474], ["Ga", 0.503, 0.3359, 0.547], ["Ga", 0.6673, 0.6675, 0.5477], ["Ga", 0.8333, 0.0003, 0.5473], ["Ga", 0.6669, 0.1676, 0.5482], ["Ga", 0.8331, 0.5001, 0.5474], ["Ga", 0.0008, 0.8337, 0.5478], ["Ga", 0.9999, 0.3334, 0.5473], ["N", 0.0, 0.5, 0.5338], ["N", 0.1667, 0.8333, 0.5338], ["N", 0.0, 0.0, 0.5338], ["N", 0.1667, 0.3333, 0.5338], ["N", 0.3333, 0.6667, 0.5338], ["N", 0.3333, 0.1667, 0.5338], ["N", 0.5, 0.5, 0.5338], ["N", 0.6667, 0.8333, 0.5338], ["N", 0.5, 0.0, 0.5338], ["N", 0.6667, 0.3333, 0.5338], ["N", 0.8333, 0.6667, 0.5338], ["N", 0.8333, 0.1667, 0.5338], ["Ga", 0.0, 0.5, 0.4917], ["Ga", 0.1667, 0.8333, 0.4917], ["Ga", 0.0, 0.0, 0.4917], ["Ga", 0.1667, 0.3333, 0.4917], ["Ga", 0.3333, 0.6667, 0.4917], ["Ga", 0.3333, 0.1667, 0.4917], ["Ga", 0.5, 0.5, 0.4917], ["Ga", 0.6667, 0.8333, 0.4917], ["Ga", 0.5, 0.0, 0.4917], ["Ga", 0.6667, 0.3333, 0.4917], ["Ga", 0.8333, 0.6667, 0.4917], ["Ga", 0.8333, 0.1667, 0.4917], ["N", 0.1667, 0.6667, 0.4779], ["N", 0.3333, 1.0, 0.4779], ["N", 0.1667, 0.1667, 0.4779], ["N", 0.3333, 0.5, 0.4779], ["N", 0.5, 0.8333, 0.4779], ["N", 0.5, 0.3333, 0.4779], ["N", 0.6667, 0.6667, 0.4779], ["N", 0.8333, 1.0, 0.4779], ["N", 0.6667, 0.1667, 0.4779], ["N", 0.8333, 0.5, 0.4779], ["N", 0.0, 0.8333, 0.4779], ["N", 1.0, 0.3333, 0.4779], ["Ga", 0.1667, 0.6667, 0.4358], ["Ga", 0.3333, 1.0, 0.4358], ["Ga", 0.1667, 0.1667, 0.4358], ["Ga", 0.3333, 0.5, 0.4358], ["Ga", 0.5, 0.8333, 0.4358], ["Ga", 0.5, 0.3333, 0.4358], ["Ga", 0.6667, 0.6667, 0.4358], ["Ga", 0.8333, 1.0, 0.4358], ["Ga", 0.6667, 0.1667, 0.4358], ["Ga", 0.8333, 0.5, 0.4358], ["Ga", 0.0, 0.8333, 0.4358], ["Ga", 1.0, 0.3333, 0.4358], ["N", 0.0, 0.5, 0.4221], ["N", 0.1667, 0.8333, 0.4221], ["N", 0.0, 0.0, 0.4221], ["N", 0.1667, 0.3333, 0.4221], ["N", 0.3333, 0.6667, 0.4221], ["N", 0.3333, 0.1667, 0.4221], ["N", 0.5, 0.5, 0.4221], ["N", 0.6667, 0.8333, 0.4221], ["N", 0.5, 0.0, 0.4221], ["N", 0.6667, 0.3333, 0.4221], ["N", 0.8333, 0.6667, 0.4221], ["N", 0.8333, 0.1667, 0.4221], ["Ga", 0.0, 0.5, 0.38], ["Ga", 0.1667, 0.8333, 0.38], ["Ga", 0.0, 0.0, 0.38], ["Ga", 0.1667, 0.3333, 0.38], ["Ga", 0.3333, 0.6667, 0.38], ["Ga", 0.3333, 0.1667, 0.38], ["Ga", 0.5, 0.5, 0.38], ["Ga", 0.6667, 0.8333, 0.38], ["Ga", 0.5, 0.0, 0.38], ["Ga", 0.6667, 0.3333, 0.38], ["Ga", 0.8333, 0.6667, 0.38], ["Ga", 0.8333, 0.1667, 0.38], ["N", 0.1667, 0.6667, 0.3662], ["N", 0.3333, 1.0, 0.3662], ["N", 0.1667, 0.1667, 0.3662], ["N", 0.3333, 0.5, 0.3662], ["N", 0.5, 0.8333, 0.3662], ["N", 0.5, 0.3333, 0.3662], ["N", 0.6667, 0.6667, 0.3662], ["N", 0.8333, 1.0, 0.3662], ["N", 0.6667, 0.1667, 0.3662], ["N", 0.8333, 0.5, 0.3662], ["N", 0.0, 0.8333, 0.3662], ["N", 1.0, 0.3333, 0.3662], ["H", 0.3333, 1.0, 0.3443], ["H", 0.1667, 0.1667, 0.3443], ["H", 0.3333, 0.5, 0.3443], ["H", 0.5, 0.8333, 0.3443], ["H", 0.6667, 0.6667, 0.3443], ["H", 0.6667, 0.1667, 0.3443], ["H", 0.8333, 0.5, 0.3443], ["H", 0.0, 0.8333, 0.3443], ["H", 1.0, 0.3333, 0.3443], ["Ga", 0.9951, 0.4994, 0.0022], ["Ga", 0.164, 0.8387, 0.0004], ["Ga", 0.9955, 0.0031, 0.9964], ["Ga", 0.1633, 0.3353, 0.9993], ["Ga", 0.3313, 0.6702, 0.9994], ["Ga", 0.3283, 0.1702, 0.0005], ["Ga", 0.4961, 0.5029, 0.0008], ["Ga", 0.6652, 0.8368, 0.9994], ["Ga", 0.4975, 0.0024, 0.9994], ["Ga", 0.6635, 0.3366, 0.0014], ["Ga", 0.8344, 0.6705, 0.9997], ["Ga", 0.8284, 0.1655, 0.9988], ["N", 0.1645, 0.6708, 0.0135], ["N", 0.3311, 0.0041, 0.0134], ["N", 0.1614, 0.1682, 0.013], ["N", 0.3294, 0.5021, 0.0133], ["N", 0.4981, 0.8357, 0.013], ["N", 0.4948, 0.3359, 0.014], ["N", 0.6651, 0.6685, 0.0131], ["N", 0.8312, 0.0007, 0.0134], ["N", 0.6634, 0.1686, 0.014], ["N", 0.8299, 0.5034, 0.0142], ["N", 0.9979, 0.8385, 0.0131], ["N", 0.997, 0.3323, 0.0138], ["Ga", 0.1669, 0.6676, 0.0558], ["Ga", 0.3335, 0.0007, 0.0557], ["Ga", 0.1652, 0.1663, 0.0553], ["Ga", 0.3324, 0.5, 0.0557], ["Ga", 0.5001, 0.8338, 0.0555], ["Ga", 0.4992, 0.3335, 0.0561], ["Ga", 0.6669, 0.6673, 0.0556], ["Ga", 0.8337, 0.0002, 0.0552], ["Ga", 0.6668, 0.1666, 0.0557], ["Ga", 0.8329, 0.5007, 0.0562], ["Ga", 0.9998, 0.8347, 0.0554], ["Ga", 0.9996, 0.3323, 0.0558], ["N", 0.0, 0.5, 0.0696], ["N", 0.1667, 0.8333, 0.0696], ["N", 0.0, 0.0, 0.0696], ["N", 0.1667, 0.3333, 0.0696], ["N", 0.3333, 0.6667, 0.0696], ["N", 0.3333, 0.1667, 0.0696], ["N", 0.5, 0.5, 0.0696], ["N", 0.6667, 0.8333, 0.0696], ["N", 0.5, 0.0, 0.0696], ["N", 0.6667, 0.3333, 0.0696], ["N", 0.8333, 0.6667, 0.0696], ["N", 0.8333, 0.1667, 0.0696], ["Ga", 0.0, 0.5, 0.1117], ["Ga", 0.1667, 0.8333, 0.1117], ["Ga", 0.0, 0.0, 0.1117], ["Ga", 0.1667, 0.3333, 0.1117], ["Ga", 0.3333, 0.6667, 0.1117], ["Ga", 0.3333, 0.1667, 0.1117], ["Ga", 0.5, 0.5, 0.1117], ["Ga", 0.6667, 0.8333, 0.1117], ["Ga", 0.5, 0.0, 0.1117], ["Ga", 0.6667, 0.3333, 0.1117], ["Ga", 0.8333, 0.6667, 0.1117], ["Ga", 0.8333, 0.1667, 0.1117], ["N", 0.1667, 0.6667, 0.1255], ["N", 0.3333, 1.0, 0.1255], ["N", 0.1667, 0.1667, 0.1255], ["N", 0.3333, 0.5, 0.1255], ["N", 0.5, 0.8333, 0.1255], ["N", 0.5, 0.3333, 0.1255], ["N", 0.6667, 0.6667, 0.1255], ["N", 0.8333, 1.0, 0.1255], ["N", 0.6667, 0.1667, 0.1255], ["N", 0.8333, 0.5, 0.1255], ["N", 0.0, 0.8333, 0.1255], ["N", 1.0, 0.3333, 0.1255], ["Ga", 0.1667, 0.6667, 0.1676], ["Ga", 0.3333, 1.0, 0.1676], ["Ga", 0.1667, 0.1667, 0.1676], ["Ga", 0.3333, 0.5, 0.1676], ["Ga", 0.5, 0.8333, 0.1676], ["Ga", 0.5, 0.3333, 0.1676], ["Ga", 0.6667, 0.6667, 0.1676], ["Ga", 0.8333, 1.0, 0.1676], ["Ga", 0.6667, 0.1667, 0.1676], ["Ga", 0.8333, 0.5, 0.1676], ["Ga", 0.0, 0.8333, 0.1676], ["Ga", 1.0, 0.3333, 0.1676], ["N", 0.0, 0.5, 0.1813], ["N", 0.1667, 0.8333, 0.1813], ["N", 0.0, 0.0, 0.1813], ["N", 0.1667, 0.3333, 0.1813], ["N", 0.3333, 0.6667, 0.1813], ["N", 0.3333, 0.1667, 0.1813], ["N", 0.5, 0.5, 0.1813], ["N", 0.6667, 0.8333, 0.1813], ["N", 0.5, 0.0, 0.1813], ["N", 0.6667, 0.3333, 0.1813], ["N", 0.8333, 0.6667, 0.1813], ["N", 0.8333, 0.1667, 0.1813], ["Ga", 0.0, 0.5, 0.2234], ["Ga", 0.1667, 0.8333, 0.2234], ["Ga", 0.0, 0.0, 0.2234], ["Ga", 0.1667, 0.3333, 0.2234], ["Ga", 0.3333, 0.6667, 0.2234], ["Ga", 0.3333, 0.1667, 0.2234], ["Ga", 0.5, 0.5, 0.2234], ["Ga", 0.6667, 0.8333, 0.2234], ["Ga", 0.5, 0.0, 0.2234], ["Ga", 0.6667, 0.3333, 0.2234], ["Ga", 0.8333, 0.6667, 0.2234], ["Ga", 0.8333, 0.1667, 0.2234], ["N", 0.1667, 0.6667, 0.2372], ["N", 0.3333, 1.0, 0.2372], ["N", 0.1667, 0.1667, 0.2372], ["N", 0.3333, 0.5, 0.2372], ["N", 0.5, 0.8333, 0.2372], ["N", 0.5, 0.3333, 0.2372], ["N", 0.6667, 0.6667, 0.2372], ["N", 0.8333, 1.0, 0.2372], ["N", 0.6667, 0.1667, 0.2372], ["N", 0.8333, 0.5, 0.2372], ["N", 0.0, 0.8333, 0.2372], ["N", 1.0, 0.3333, 0.2372], ["H", 0.3333, 1.0, 0.2591], ["H", 0.1667, 0.1667, 0.2591], ["H", 0.3333, 0.5, 0.2591], ["H", 0.5, 0.8333, 0.2591], ["H", 0.6667, 0.6667, 0.2591], ["H", 0.6667, 0.1667, 0.2591], ["H", 0.8333, 0.5, 0.2591], ["H", 0.0, 0.8333, 0.2591], ["H", 1.0, 0.3333, 0.2591], ["Hf", 0.6261, 0.4364, 0.7638], ["O", 0.4707, 0.1105, 0.8023], ["Sc", 0.3254, 0.3162, 0.7227], ["Sc", 0.432, 0.4909, 0.8089], ["O", 0.4866, 0.0138, 0.9598], ["O", 0.3253, 0.4796, 0.7004], ["Hf", 0.6479, 0.4866, 0.678], ["Hf", 0.5008, 0.4871, 0.8793], ["Sc", 0.5067, 0.1531, 0.7194], ["O", 0.2151, 0.3654, 0.8054], ["O", 0.3051, 0.1204, 0.7416], ["O", 0.4795, 0.0108, 0.7498], ["O", 0.5017, 0.9821, 0.6437], ["N", 0.8369, 0.1825, 0.7475], ["Sc", 0.3485, 0.5094, 0.6594], ["O", 0.885, 0.5776, 0.8495], ["Sc", 0.6575, 0.8057, 0.8805], ["O", 0.4165, 0.3696, 0.77], ["O", 0.5245, 0.8606, 0.6934], ["O", 0.4949, 0.5107, 0.9596], ["O", 0.1875, 0.8163, 0.6433], ["O", 0.9875, 0.5022, 0.641], ["O", 0.3505, 0.6769, 0.643], ["O", 0.6313, 0.4973, 0.9093], ["O", 0.4445, 0.3471, 0.8452], ["O", 0.6285, 0.9739, 0.8112], ["Sc", 0.2148, 0.2191, 0.7822], ["O", 0.5066, 0.6516, 0.9062], ["Sc", 0.1391, 0.6566, 0.9423], ["O", 0.3379, 0.9914, 0.6931], ["O", 0.9934, 0.0125, 0.643], ["Sc", 0.332, 0.0223, 0.9373], ["O", 0.3163, 0.6628, 0.9596], ["Sc", 0.0407, 0.6494, 0.77], ["O", 0.8234, 0.9956, 0.6933], ["Sc", 0.0032, 0.841, 0.9309], ["Sc", 0.8224, 0.0058, 0.9351], ["O", 0.5141, 0.4989, 0.6451], ["Hf", 0.967, 0.1246, 0.731], ["O", 0.2117, 0.6887, 0.8545], ["Sc", 0.9819, 0.337, 0.9385], ["O", 0.6752, 0.361, 0.6452], ["O", 0.1496, 0.5172, 0.9146], ["Hf", 0.8359, 0.8383, 0.665], ["N", 0.817, 0.1617, 0.9585], ["Hf", 0.6595, 0.0859, 0.7756], ["O", 0.9908, 0.185, 0.91], ["O", 0.0015, 0.8239, 0.6887], ["O", 0.8289, 0.8567, 0.8126], ["Hf", 0.1704, 0.9838, 0.7109], ["N", 0.998, 0.0129, 0.9554], ["O", 0.6921, 0.8604, 0.6425], ["Hf", 0.9744, 0.906, 0.7826], ["Hf", 0.8265, 0.21, 0.8786], ["Hf", 0.6715, 0.667, 0.9385], ["N", 0.6074, 0.6474, 0.8509], ["Sc", 0.8741, 0.7179, 0.723], ["O", 0.0245, 0.4803, 0.7464], ["Sc", 0.8407, 0.3421, 0.6653], ["O", 0.1711, 0.0171, 0.9129], ["O", 0.9397, 0.7141, 0.7951], ["N", 0.9819, 0.3175, 0.6946], ["O", 0.6407, 0.8882, 0.7595], ["O", 0.153, 0.3181, 0.7448], ["Hf", 0.5474, 0.2493, 0.8317], ["Sc", 0.6712, 0.023, 0.6691], ["Sc", 0.0115, 0.3286, 0.7801], ["O", 0.0822, 0.838, 0.745], ["O", 0.9916, 0.4955, 0.9626], ["Sc", 0.7803, 0.6509, 0.8244], ["O", 0.007, 0.1084, 0.7747], ["Sc", 0.0466, 0.5877, 0.8765], ["O", 0.821, 0.5526, 0.748], ["O", 0.7179, 0.0054, 0.8927], ["O", 0.6915, 0.2389, 0.8543], ["Sc", 0.8312, 0.3424, 0.7279], ["O", 0.4922, 0.1758, 0.916], ["N", 0.133, 0.1419, 0.7008], ["O", 0.0484, 0.7065, 0.9104], ["O", 0.6711, 0.829, 0.9589], ["O", 0.6809, 0.1922, 0.6937], ["N", 0.7083, 0.6906, 0.6969], ["Sc", 0.0206, 0.6636, 0.6664], ["O", 0.2356, 0.7774, 0.7846], ["Sc", 0.3172, 0.9795, 0.7749], ["O", 0.6492, 0.2713, 0.7534], ["Sc", 0.6274, 0.808, 0.7995], ["O", 0.3197, 0.1791, 0.959], ["Sc", 0.6646, 0.8384, 0.7205], ["O", 0.3371, 0.359, 0.9101], ["O", 0.8272, 0.2517, 0.8003], ["Sc", 0.1459, 0.4767, 0.7146], ["O", 0.1738, 0.0256, 0.7954], ["O", 0.9748, 0.3803, 0.8593], ["O", 0.8382, 0.6864, 0.959], ["O", 0.8044, 0.8164, 0.9096], ["O", 0.8462, 0.6836, 0.6427], ["Hf", 0.3479, 0.8296, 0.6716], ["Sc", 0.3202, 0.5223, 0.9328], ["O", 0.048, 0.5135, 0.8015], ["Sc", 0.2446, 0.6573, 0.8159], ["O", 0.8381, 0.1756, 0.6431], ["Sc", 0.0307, 0.1916, 0.6675], ["O", 0.1798, 0.6657, 0.6916], ["O", 0.6436, 0.3353, 0.9619], ["O", 0.1663, 0.341, 0.9577], ["O", 0.8799, 0.8942, 0.7407], ["O", 0.8175, 0.3077, 0.9116], ["O", 0.6327, 0.6011, 0.7888], ["O", 0.1654, 0.8456, 0.9594], ["N", 0.5315, 0.3656, 0.7111], ["O", 0.8432, 0.511, 0.6902], ["Hf", 0.1487, 0.1714, 0.9306], ["O", 0.4211, 0.6587, 0.8055], ["Sc", 0.8715, 0.4129, 0.8268], ["Sc", 0.4958, 0.3381, 0.9365], ["Sc", 0.6545, 0.1849, 0.9409], ["O", 0.6805, 0.4074, 0.8075], ["O", 0.1847, 0.3388, 0.6421]]}, "structure_after_r2scan": {"lattice_angstrom": [[9.567, 5.524, 0.0], [-9.567, 5.524, 0.0], [0.0, 0.0, 46.501]], "sites_fractional": [["Ga", 0.0022, 0.499, 0.6025], ["Ga", 0.1701, 0.8298, 0.6049], ["Ga", 0.0001, 0.9982, 0.6039], ["Ga", 0.17, 0.3344, 0.6029], ["Ga", 0.3377, 0.6695, 0.6035], ["Ga", 0.3355, 0.1661, 0.5968], ["Ga", 0.5084, 0.5009, 0.605], ["Ga", 0.6696, 0.8349, 0.6038], ["Ga", 0.5049, 0.999, 0.605], ["Ga", 0.6711, 0.3358, 0.6063], ["Ga", 0.8374, 0.6656, 0.6032], ["Ga", 0.8361, 0.1653, 0.6035], ["N", 0.1702, 0.6656, 0.5892], ["N", 0.3367, 0.9988, 0.5906], ["N", 0.1678, 0.1654, 0.5894], ["N", 0.3402, 0.5011, 0.5905], ["N", 0.5037, 0.8344, 0.5894], ["N", 0.5039, 0.3334, 0.5902], ["N", 0.67, 0.667, 0.5901], ["N", 0.8362, 0.0005, 0.589], ["N", 0.6685, 0.1682, 0.5909], ["N", 0.834, 0.4989, 0.5892], ["N", 0.006, 0.8343, 0.5902], ["N", 0.003, 0.3319, 0.5894], ["Ga", 0.1671, 0.6663, 0.5477], ["Ga", 0.3338, 0.9976, 0.5474], ["Ga", 0.1648, 0.1663, 0.5469], ["Ga", 0.3348, 0.5008, 0.5482], ["Ga", 0.5008, 0.8335, 0.5478], ["Ga", 0.5029, 0.3356, 0.5474], ["Ga", 0.6673, 0.6672, 0.5481], ["Ga", 0.8333, 0.0001, 0.5476], ["Ga", 0.6669, 0.1672, 0.5486], ["Ga", 0.8332, 0.4998, 0.5478], ["Ga", 0.0008, 0.8333, 0.5481], ["Ga", 0.9999, 0.3331, 0.5476], ["N", 0.0, 0.5, 0.5338], ["N", 0.1667, 0.8333, 0.5338], ["N", 0.0, 0.0, 0.5338], ["N", 0.1667, 0.3333, 0.5338], ["N", 0.3333, 0.6667, 0.5338], ["N", 0.3333, 0.1667, 0.5338], ["N", 0.5, 0.5, 0.5338], ["N", 0.6667, 0.8333, 0.5338], ["N", 0.5, 0.0, 0.5338], ["N", 0.6667, 0.3333, 0.5338], ["N", 0.8333, 0.6667, 0.5338], ["N", 0.8333, 0.1667, 0.5338], ["Ga", 0.0, 0.5, 0.4917], ["Ga", 0.1667, 0.8333, 0.4917], ["Ga", 0.0, 0.0, 0.4917], ["Ga", 0.1667, 0.3333, 0.4917], ["Ga", 0.3333, 0.6667, 0.4917], ["Ga", 0.3333, 0.1667, 0.4917], ["Ga", 0.5, 0.5, 0.4917], ["Ga", 0.6667, 0.8333, 0.4917], ["Ga", 0.5, 0.0, 0.4917], ["Ga", 0.6667, 0.3333, 0.4917], ["Ga", 0.8333, 0.6667, 0.4917], ["Ga", 0.8333, 0.1667, 0.4917], ["N", 0.1667, 0.6667, 0.4779], ["N", 0.3333, 1.0, 0.4779], ["N", 0.1667, 0.1667, 0.4779], ["N", 0.3333, 0.5, 0.4779], ["N", 0.5, 0.8333, 0.4779], ["N", 0.5, 0.3333, 0.4779], ["N", 0.6667, 0.6667, 0.4779], ["N", 0.8333, 1.0, 0.4779], ["N", 0.6667, 0.1667, 0.4779], ["N", 0.8333, 0.5, 0.4779], ["N", 0.0, 0.8333, 0.4779], ["N", 1.0, 0.3333, 0.4779], ["Ga", 0.1667, 0.6667, 0.4358], ["Ga", 0.3333, 1.0, 0.4358], ["Ga", 0.1667, 0.1667, 0.4358], ["Ga", 0.3333, 0.5, 0.4358], ["Ga", 0.5, 0.8333, 0.4358], ["Ga", 0.5, 0.3333, 0.4358], ["Ga", 0.6667, 0.6667, 0.4358], ["Ga", 0.8333, 1.0, 0.4358], ["Ga", 0.6667, 0.1667, 0.4358], ["Ga", 0.8333, 0.5, 0.4358], ["Ga", 0.0, 0.8333, 0.4358], ["Ga", 1.0, 0.3333, 0.4358], ["N", 0.0, 0.5, 0.4221], ["N", 0.1667, 0.8333, 0.4221], ["N", 0.0, 0.0, 0.4221], ["N", 0.1667, 0.3333, 0.4221], ["N", 0.3333, 0.6667, 0.4221], ["N", 0.3333, 0.1667, 0.4221], ["N", 0.5, 0.5, 0.4221], ["N", 0.6667, 0.8333, 0.4221], ["N", 0.5, 0.0, 0.4221], ["N", 0.6667, 0.3333, 0.4221], ["N", 0.8333, 0.6667, 0.4221], ["N", 0.8333, 0.1667, 0.4221], ["Ga", 0.0, 0.5, 0.38], ["Ga", 0.1667, 0.8333, 0.38], ["Ga", 0.0, 0.0, 0.38], ["Ga", 0.1667, 0.3333, 0.38], ["Ga", 0.3333, 0.6667, 0.38], ["Ga", 0.3333, 0.1667, 0.38], ["Ga", 0.5, 0.5, 0.38], ["Ga", 0.6667, 0.8333, 0.38], ["Ga", 0.5, 0.0, 0.38], ["Ga", 0.6667, 0.3333, 0.38], ["Ga", 0.8333, 0.6667, 0.38], ["Ga", 0.8333, 0.1667, 0.38], ["N", 0.1667, 0.6667, 0.3662], ["N", 0.3333, 1.0, 0.3662], ["N", 0.1667, 0.1667, 0.3662], ["N", 0.3333, 0.5, 0.3662], ["N", 0.5, 0.8333, 0.3662], ["N", 0.5, 0.3333, 0.3662], ["N", 0.6667, 0.6667, 0.3662], ["N", 0.8333, 1.0, 0.3662], ["N", 0.6667, 0.1667, 0.3662], ["N", 0.8333, 0.5, 0.3662], ["N", 0.0, 0.8333, 0.3662], ["N", 1.0, 0.3333, 0.3662], ["H", 0.3333, 1.0, 0.3443], ["H", 0.1667, 0.1667, 0.3443], ["H", 0.3333, 0.5, 0.3443], ["H", 0.5, 0.8333, 0.3443], ["H", 0.6667, 0.6667, 0.3443], ["H", 0.6667, 0.1667, 0.3443], ["H", 0.8333, 0.5, 0.3443], ["H", 0.0, 0.8333, 0.3443], ["H", 1.0, 0.3333, 0.3443], ["Ga", 0.9949, 0.497, 0.0021], ["Ga", 0.1637, 0.836, 0.0003], ["Ga", 0.9955, 0.0005, 0.9964], ["Ga", 0.1632, 0.333, 0.9992], ["Ga", 0.3313, 0.6679, 0.9994], ["Ga", 0.3281, 0.1676, 0.0003], ["Ga", 0.4962, 0.5008, 0.0009], ["Ga", 0.6651, 0.8342, 0.9994], ["Ga", 0.4968, 0.0001, 0.9995], ["Ga", 0.6631, 0.3337, 0.0012], ["Ga", 0.8338, 0.6684, 0.9997], ["Ga", 0.8278, 0.1631, 0.9989], ["N", 0.1645, 0.6685, 0.0136], ["N", 0.3306, 0.0019, 0.0136], ["N", 0.1618, 0.1664, 0.0131], ["N", 0.3294, 0.5001, 0.0134], ["N", 0.4981, 0.8337, 0.013], ["N", 0.4948, 0.3337, 0.0139], ["N", 0.6649, 0.6664, 0.0134], ["N", 0.8309, 0.9982, 0.0135], ["N", 0.6628, 0.1664, 0.0141], ["N", 0.8296, 0.5011, 0.0142], ["N", 0.9979, 0.8359, 0.0132], ["N", 0.9972, 0.3305, 0.0139], ["Ga", 0.1669, 0.6674, 0.0557], ["Ga", 0.3333, 0.0004, 0.0556], ["Ga", 0.1652, 0.1662, 0.0552], ["Ga", 0.3323, 0.4997, 0.0556], ["Ga", 0.5002, 0.8337, 0.0553], ["Ga", 0.4991, 0.3332, 0.0559], ["Ga", 0.6669, 0.6671, 0.0555], ["Ga", 0.8337, 0.9999, 0.0552], ["Ga", 0.6665, 0.1663, 0.0557], ["Ga", 0.8327, 0.5005, 0.056], ["Ga", 0.9997, 0.8345, 0.0553], ["Ga", 0.9996, 0.332, 0.0557], ["N", 0.0, 0.5, 0.0696], ["N", 0.1667, 0.8333, 0.0696], ["N", 0.0, 0.0, 0.0696], ["N", 0.1667, 0.3333, 0.0696], ["N", 0.3333, 0.6667, 0.0696], ["N", 0.3333, 0.1667, 0.0696], ["N", 0.5, 0.5, 0.0696], ["N", 0.6667, 0.8333, 0.0696], ["N", 0.5, 0.0, 0.0696], ["N", 0.6667, 0.3333, 0.0696], ["N", 0.8333, 0.6667, 0.0696], ["N", 0.8333, 0.1667, 0.0696], ["Ga", 0.0, 0.5, 0.1117], ["Ga", 0.1667, 0.8333, 0.1117], ["Ga", 0.0, 0.0, 0.1117], ["Ga", 0.1667, 0.3333, 0.1117], ["Ga", 0.3333, 0.6667, 0.1117], ["Ga", 0.3333, 0.1667, 0.1117], ["Ga", 0.5, 0.5, 0.1117], ["Ga", 0.6667, 0.8333, 0.1117], ["Ga", 0.5, 0.0, 0.1117], ["Ga", 0.6667, 0.3333, 0.1117], ["Ga", 0.8333, 0.6667, 0.1117], ["Ga", 0.8333, 0.1667, 0.1117], ["N", 0.1667, 0.6667, 0.1255], ["N", 0.3333, 1.0, 0.1255], ["N", 0.1667, 0.1667, 0.1255], ["N", 0.3333, 0.5, 0.1255], ["N", 0.5, 0.8333, 0.1255], ["N", 0.5, 0.3333, 0.1255], ["N", 0.6667, 0.6667, 0.1255], ["N", 0.8333, 1.0, 0.1255], ["N", 0.6667, 0.1667, 0.1255], ["N", 0.8333, 0.5, 0.1255], ["N", 0.0, 0.8333, 0.1255], ["N", 1.0, 0.3333, 0.1255], ["Ga", 0.1667, 0.6667, 0.1676], ["Ga", 0.3333, 1.0, 0.1676], ["Ga", 0.1667, 0.1667, 0.1676], ["Ga", 0.3333, 0.5, 0.1676], ["Ga", 0.5, 0.8333, 0.1676], ["Ga", 0.5, 0.3333, 0.1676], ["Ga", 0.6667, 0.6667, 0.1676], ["Ga", 0.8333, 1.0, 0.1676], ["Ga", 0.6667, 0.1667, 0.1676], ["Ga", 0.8333, 0.5, 0.1676], ["Ga", 0.0, 0.8333, 0.1676], ["Ga", 1.0, 0.3333, 0.1676], ["N", 0.0, 0.5, 0.1813], ["N", 0.1667, 0.8333, 0.1813], ["N", 0.0, 0.0, 0.1813], ["N", 0.1667, 0.3333, 0.1813], ["N", 0.3333, 0.6667, 0.1813], ["N", 0.3333, 0.1667, 0.1813], ["N", 0.5, 0.5, 0.1813], ["N", 0.6667, 0.8333, 0.1813], ["N", 0.5, 0.0, 0.1813], ["N", 0.6667, 0.3333, 0.1813], ["N", 0.8333, 0.6667, 0.1813], ["N", 0.8333, 0.1667, 0.1813], ["Ga", 0.0, 0.5, 0.2234], ["Ga", 0.1667, 0.8333, 0.2234], ["Ga", 0.0, 0.0, 0.2234], ["Ga", 0.1667, 0.3333, 0.2234], ["Ga", 0.3333, 0.6667, 0.2234], ["Ga", 0.3333, 0.1667, 0.2234], ["Ga", 0.5, 0.5, 0.2234], ["Ga", 0.6667, 0.8333, 0.2234], ["Ga", 0.5, 0.0, 0.2234], ["Ga", 0.6667, 0.3333, 0.2234], ["Ga", 0.8333, 0.6667, 0.2234], ["Ga", 0.8333, 0.1667, 0.2234], ["N", 0.1667, 0.6667, 0.2372], ["N", 0.3333, 1.0, 0.2372], ["N", 0.1667, 0.1667, 0.2372], ["N", 0.3333, 0.5, 0.2372], ["N", 0.5, 0.8333, 0.2372], ["N", 0.5, 0.3333, 0.2372], ["N", 0.6667, 0.6667, 0.2372], ["N", 0.8333, 1.0, 0.2372], ["N", 0.6667, 0.1667, 0.2372], ["N", 0.8333, 0.5, 0.2372], ["N", 0.0, 0.8333, 0.2372], ["N", 1.0, 0.3333, 0.2372], ["H", 0.3333, 1.0, 0.2591], ["H", 0.1667, 0.1667, 0.2591], ["H", 0.3333, 0.5, 0.2591], ["H", 0.5, 0.8333, 0.2591], ["H", 0.6667, 0.6667, 0.2591], ["H", 0.6667, 0.1667, 0.2591], ["H", 0.8333, 0.5, 0.2591], ["H", 0.0, 0.8333, 0.2591], ["H", 1.0, 0.3333, 0.2591], ["Hf", 0.6252, 0.4228, 0.7631], ["O", 0.4704, 0.0978, 0.8029], ["Sc", 0.3227, 0.3046, 0.7225], ["Sc", 0.425, 0.4704, 0.8079], ["O", 0.4841, 0.009, 0.9601], ["O", 0.3232, 0.4678, 0.7005], ["Hf", 0.6471, 0.4758, 0.6787], ["Hf", 0.5021, 0.4814, 0.879], ["Sc", 0.5076, 0.1408, 0.7201], ["O", 0.2089, 0.3449, 0.8046], ["O", 0.303, 0.1077, 0.7422], ["O", 0.4786, 0.9968, 0.7504], ["O", 0.5026, 0.975, 0.6441], ["N", 0.8332, 0.1646, 0.7478], ["Sc", 0.3487, 0.5023, 0.6598], ["O", 0.8857, 0.5648, 0.8499], ["Sc", 0.6578, 0.8003, 0.8808], ["O", 0.4142, 0.3547, 0.7698], ["O", 0.524, 0.8508, 0.6937], ["O", 0.4955, 0.5054, 0.96], ["O", 0.1873, 0.8097, 0.6436], ["O", 0.9872, 0.493, 0.6414], ["O", 0.3506, 0.6696, 0.6431], ["O", 0.6297, 0.4908, 0.9096], ["O", 0.4483, 0.3422, 0.8449], ["O", 0.6295, 0.9595, 0.8123], ["Sc", 0.2142, 0.1993, 0.7814], ["O", 0.5064, 0.6457, 0.9065], ["Sc", 0.1398, 0.6513, 0.9421], ["O", 0.3386, 0.9812, 0.6936], ["O", 0.9934, 0.0046, 0.6431], ["Sc", 0.3296, 0.0152, 0.9367], ["O", 0.3162, 0.6566, 0.9599], ["Sc", 0.0412, 0.6358, 0.7703], ["O", 0.8232, 0.9844, 0.6935], ["Sc", 0.0006, 0.8339, 0.9305], ["Sc", 0.8214, 0.9999, 0.9353], ["O", 0.5127, 0.4901, 0.6454], ["Hf", 0.9653, 0.112, 0.7312], ["O", 0.2131, 0.6792, 0.8559], ["Sc", 0.9809, 0.3321, 0.9381], ["O", 0.6747, 0.3511, 0.6455], ["O", 0.1486, 0.5097, 0.915], ["Hf", 0.8369, 0.8298, 0.6657], ["N", 0.816, 0.1569, 0.9589], ["Hf", 0.6586, 0.07, 0.7764], ["O", 0.9901, 0.1788, 0.9105], ["O", 0.0012, 0.814, 0.6889], ["O", 0.8277, 0.8419, 0.8125], ["Hf", 0.1704, 0.9719, 0.7114], ["N", 0.9984, 0.0077, 0.9557], ["O", 0.6927, 0.8517, 0.6429], ["Hf", 0.9716, 0.8903, 0.7825], ["Hf", 0.8259, 0.2017, 0.8787], ["Hf", 0.6705, 0.6608, 0.9382], ["N", 0.6165, 0.6431, 0.8525], ["Sc", 0.8742, 0.7041, 0.7231], ["O", 0.0241, 0.4654, 0.7471], ["Sc", 0.8402, 0.3324, 0.666], ["O", 0.1685, 0.0107, 0.9131], ["O", 0.9387, 0.6992, 0.7952], ["N", 0.9804, 0.3048, 0.6954], ["O", 0.6354, 0.8691, 0.7606], ["O", 0.1519, 0.3049, 0.7447], ["Hf", 0.5478, 0.2392, 0.8315], ["Sc", 0.6719, 0.0131, 0.6695], ["Sc", 0.0168, 0.3157, 0.7808], ["O", 0.081, 0.8237, 0.7452], ["O", 0.9931, 0.4908, 0.9628], ["Sc", 0.7804, 0.6362, 0.8243], ["O", 0.0075, 0.0932, 0.7743], ["Sc", 0.0441, 0.578, 0.8767], ["O", 0.821, 0.5397, 0.7484], ["O", 0.7167, 0.9994, 0.8946], ["O", 0.6903, 0.2288, 0.8547], ["Sc", 0.8308, 0.327, 0.7288], ["O", 0.4897, 0.1691, 0.916], ["N", 0.1351, 0.1308, 0.7006], ["O", 0.0484, 0.7002, 0.9106], ["O", 0.6718, 0.8233, 0.9594], ["O", 0.6814, 0.1816, 0.6941], ["N", 0.7069, 0.6792, 0.6971], ["Sc", 0.0211, 0.6549, 0.6667], ["O", 0.2351, 0.7653, 0.7857], ["Sc", 0.3159, 0.9655, 0.7753], ["O", 0.6488, 0.257, 0.7545], ["Sc", 0.6245, 0.7911, 0.8005], ["O", 0.3193, 0.1723, 0.9592], ["Sc", 0.6645, 0.8275, 0.7211], ["O", 0.3363, 0.3522, 0.9111], ["O", 0.831, 0.2372, 0.8008], ["Sc", 0.1452, 0.4654, 0.7149], ["O", 0.1706, 0.008, 0.7957], ["O", 0.9756, 0.3701, 0.8598], ["O", 0.8359, 0.6804, 0.9594], ["O", 0.8052, 0.8111, 0.9102], ["O", 0.8473, 0.6767, 0.6428], ["Hf", 0.3489, 0.8217, 0.6719], ["Sc", 0.3203, 0.5163, 0.9326], ["O", 0.0502, 0.5013, 0.8022], ["Sc", 0.2444, 0.6469, 0.817], ["O", 0.8378, 0.1677, 0.6434], ["Sc", 0.0337, 0.1829, 0.668], ["O", 0.1803, 0.6561, 0.6916], ["O", 0.642, 0.3271, 0.962], ["O", 0.1655, 0.3353, 0.9581], ["O", 0.8759, 0.8787, 0.7408], ["O", 0.816, 0.3002, 0.9116], ["O", 0.6281, 0.5831, 0.7896], ["O", 0.1644, 0.8393, 0.9597], ["N", 0.5336, 0.3556, 0.7124], ["O", 0.8435, 0.5025, 0.6905], ["Hf", 0.1481, 0.1662, 0.9304], ["O", 0.4179, 0.6413, 0.8079], ["Sc", 0.8725, 0.4005, 0.8265], ["Sc", 0.4946, 0.3314, 0.9366], ["Sc", 0.653, 0.1775, 0.9403], ["O", 0.6834, 0.395, 0.8077], ["O", 0.1848, 0.3327, 0.6423]]}, "definitions": "The barrier for holes is the channel's valence edge less the insulator's, and that for electrons is the insulator's conduction edge less the channel's. By our own rule, the glass's valence edge passes over one filled level for every 20 anions, which in oxides usually puts it 0.2 to 0.7 eV under the highest, and with nitrogen can put it further. Its conduction edge passes over up to as many empty levels that are spread over fewer than ten atoms.", "run_times": ["r²SCAN and HSE06 on the channel's crystal (4 atoms): 11 s on 16 vCPUs (Intel Xeon).", "melt, quench and vibrations of the glass with PET-MAD, 6 runs (103 atoms): 2,882 to 3,126 s each on 4 vCPUs (AMD EPYC).", "r²SCAN relaxation of the glass in the DFT code, 6 runs (103 atoms): 151 to 494 s each on 16 vCPUs (AMD EPYC, Intel Xeon).", "levels of the glass in the DFT code, once with HSE06 and twice with dielectric-dependent PBE0, 6 runs (103 atoms): 310 to 1,137 s each on 16 vCPUs (AMD EPYC, Intel Xeon).", "melt and quench of the insulator on the channel with PET-MAD, 10 runs (287 atoms): 1,203 to 3,699 s each on 16 vCPUs (AMD EPYC).", "r²SCAN relaxation of the stack in the DFT code, 10 runs (377 atoms): 446 to 960 s each on 16 vCPUs (AMD EPYC, Intel Xeon)."]}